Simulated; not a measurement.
{"formula": "CeSnAsN", "space_group": "R-3m", "property": "effective masses", "method": {"name": "r²SCAN+rVV10 without spin–orbit coupling or phonons, as the bare bands' conductivity masses, averaged over each edge's carriers at 300 K", "program": "The DFT code and BoltzTraP2 26.3.1"}, "notes": ["A carrier's mass is the harmonic mean over directions.", "The distance to the next band is the least at one k-point, among the states within 0.1 eV of the edge.", "Spin–orbit coupling on its heavy atoms can change the masses markedly.", "Coordinates of k are in the reciprocal axes of the conventional cell."], "caution": "Some of these results are doubtful; see the notes after them.", "values": {"electron_mass_mₑ": 18, "electron_masses_by_direction_mₑ": {"in the ab plane": 17, "along c": 19}, "electron_density_of_states_mass_mₑ": 17, "effective_density_of_conduction_states_at_300_K_per_cm3": 1.8e+21, "conduction_bottom_at": "near k = (0.21, 0, 1.37)", "distance_to_the_next_conduction_band_eV": 0.07, "hole_mass_mₑ": 1.5, "hole_masses_by_direction_mₑ": {"in the ab plane": 2.5, "along c": 0.81}, "hole_density_of_states_mass_mₑ": 1.8, "effective_density_of_valence_states_at_300_K_per_cm3": 6.2e+19, "valence_top_at": "Γ", "distance_to_the_next_valence_band_eV": 0.68}, "structure": {"cell": {"a": 3.945, "c": 39.044}, "sites": [["Ce", "6c", 0, 0, 0.131], ["Sn", "6c", 0, 0, 0.2959], ["As", "6c", 0, 0, 0.4085], ["N", "6c", 0, 0, 0.189]], "relaxed_in": "r²SCAN+rVV10", "starting_structure": "a calculated one from the Alexandria database"}, "ground_state": {"method": "r²SCAN+rVV10", "program": "dft", "energy_above_hull_meV_per_atom": 0, "magnetic_order": "none"}, "notes_on_the_results": {"notes": ["HSE06 puts the conduction bottom at zone-boundary point k = (0, 0.5, 1), so the electrons' masses may differ from these.", "The gap of these bands, 0.29 eV, is well under HSE06's with spin–orbit coupling, 0.62, so their edges may be other states than the real ones, or have other shapes.", "The conduction band may be cerium's 4f, which r²SCAN misplaces.", "The remaining notes are on the crystal's structure and ground state.", "In r²SCAN+rVV10, a gap as narrow as this crystal's is often half the real one, or less."], "on_the_method": {"known_error": "We have no test on bands as narrow as its electrons', whose masses depend strongly on the functional, and whose real carriers often hop as small polarons."}}, "run_times": {"this_property": ["r²SCAN+rVV10 single point with band energies, 3 runs (8 atoms, 128 k-points): from 13 s (bands at 48 k-points) to 21 s (bands at 62 k-points) on 4 vCPUs (Intel Xeon), summing to 47 s.", "r²SCAN+rVV10 single point with band energies, 3 runs (8 atoms, 128 k-points): from 6 s (bands at 124 k-points) to 10 s (bands at 320 k-points) on 16 vCPUs (AMD EPYC), summing to 26 s.", "BoltzTraP2, band interpolation and Boltzmann transport (8 atoms, 13 bands, 194 irreducible k-points): 8 s on 4 vCPUs (AMD EPYC).", "Together these used 11 vCPU-minutes."]}}